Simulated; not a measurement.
{"formula": "Tl2Te", "space_group": "C2/c", "property": "relaxed structure and ground state", "method": {"name": "r²SCAN+rVV10", "program": "dft", "spin_orbit_shift_from": {"band gap": "r²SCAN+rVV10+SOC", "formation energy": "r²SCAN+rVV10+SOC"}, "in_general": "The crystal is relaxed with density functional theory in a plane-wave PAW code, using r²SCAN+rVV10, with spin. That is r²SCAN, a meta-GGA functional, with the nonlocal rVV10 term for dispersion forces. DFT starts from a learned potential's guess (PET-MAD or PET-OMat) where that lies near the starting structure, and from the starting structure too where the guess goes far. A few collinear magnetic orders are tried wherever a moment survives, and the relaxation keeps the starting symmetry unless such an order lowers it. All this is at 0 K, for perfectly ordered crystals, without zero-point energy, spin–orbit coupling or a Hubbard U.", "caveats": ["The edges weren't searched for, so the gap with spin–orbit coupling may be narrower."]}, "values": {"volume_Å3_per_atom": 33.14, "density_g_per_cm3": 8.96, "formation_energy_eV_per_atom": -0.342, "cohesive_energy_eV_per_atom": 2.75, "band_gap_eV": 0.65, "least_direct_gap_eV": 0.78, "formation_energy_with_spin_orbit_eV_per_atom": -0.282, "band_gap_with_spin_orbit_eV": 0.45, "magnetic_order": "none"}, "structure": {"cell": {"a": 15.772, "b": 9.006, "c": 31.335, "beta": 100.61}, "sites": [["Tl", "8f", 0.0074, 0.2342, 0.1447], ["Tl", "8f", 0.0407, 0.2641, 0.8083], ["Tl", "8f", 0.0853, 0.0987, 0.5867], ["Tl", "8f", 0.0845, 0.4141, 0.93], ["Tl", "8f", 0.105, 0.4374, 0.2398], ["Tl", "8f", 0.1343, 0.4725, 0.0374], ["Tl", "8f", 0.1424, 0.0768, 0.0005], ["Tl", "8f", 0.1471, 0.0488, 0.6962], ["Tl", "8f", 0.1971, 0.0941, 0.3126], ["Tl", "8f", 0.2113, 0.2357, 0.438], ["Tl", "8f", 0.2201, 0.2353, 0.1209], ["Te", "4e", 0, 0.0975, 0.25], ["Te", "8f", 0.0332, 0.2447, 0.4838], ["Te", "8f", 0.1001, 0.4187, 0.6286], ["Te", "8f", 0.1132, 0.0682, 0.895], ["Te", "8f", 0.1603, 0.4288, 0.3522], ["Te", "8f", 0.2326, 0.2538, 0.7741]], "relaxed_in": "r²SCAN+rVV10", "starting_structure": "a measured one from the Crystallography Open Database", "before_relaxation": {"space_group": "C2/c", "cell": {"a": 15.662, "b": 8.987, "c": 31.196, "beta": 100.76}, "sites": [["Tl", "8f", 0.0086, 0.2388, 0.1425], ["Tl", "8f", 0.0395, 0.2594, 0.8078], ["Tl", "8f", 0.083, 0.0902, 0.5849], ["Tl", "8f", 0.083, 0.4103, 0.9298], ["Tl", "8f", 0.1055, 0.4425, 0.2383], ["Tl", "8f", 0.1348, 0.4749, 0.036], ["Tl", "8f", 0.1456, 0.0757, 0.0003], ["Tl", "8f", 0.1486, 0.0452, 0.695], ["Tl", "8f", 0.195, 0.0964, 0.3124], ["Tl", "8f", 0.2144, 0.2439, 0.4379], ["Tl", "8f", 0.2205, 0.2372, 0.1204], ["Te", "4e", 0, 0.0988, 0.25], ["Te", "8f", 0.0317, 0.2437, 0.4825], ["Te", "8f", 0.1048, 0.41, 0.6284], ["Te", "8f", 0.1131, 0.0634, 0.895], ["Te", "8f", 0.1584, 0.434, 0.3511], ["Te", "8f", 0.2307, 0.2498, 0.774]]}}, "measured": ["Measured at 293 K: a = 15.662 Å, b = 8.987 Å, c = 31.196 Å and β = 100.76° (Černý et al., Acta Crystallographica C, 2002; COD 2012689). The relaxed volume is 1.4% larger. In the measured cell, the relaxed fractional coordinates put every atom within 0.11 Å of its measured place."], "notes_on_the_results": {"notes": ["Relaxed Tl₂Te: space group C2/c, 66 atoms in the primitive cell, 33.14 Å³ per atom, 8.96 g/cm³", "Neighbours: Tl1 has 4 Te at 3.19 to 3.55 Å and 3 Tl (1 at 3.56, 1 at 3.57 and 1 at 3.59 Å) [TlTe₄, with angles of 83 to 151°; 1 more Te at 3.96 Å]. Tl2 and Tl5 have 5 Te at 3.18 to 3.73 Å and 4 Tl at 3.49 to 3.70 Å. Tl3 has 3 Te (1 at 3.16, 1 at 3.30 and 1 at 3.44 Å) and 6 Tl at 3.39 to 3.87 Å [2 more Te at 4.05 to 4.12 Å]. Tl4 has 5 Te at 3.14 to 3.86 Å and 8 Tl at 3.35 to 4.05 Å. Tl6 has 3 Te (1 at 3.16, 1 at 3.30 and 1 at 3.31 Å) and 4 Tl at 3.35 to 3.76 Å. Tl7 and Tl10 have 3 Te at 3.18 to 3.38 Å and 4 Tl at 3.38 to 3.77 Å. Tl8 has 4 Te at 3.16 to 3.64 Å and 5 Tl at 3.42 to 3.81 Å [1 more Te at 3.94 Å]. Tl9 has 6 Te at 3.35 to 3.44 Å [TlTe₆ octahedron, angles 86 to 92°]. Tl11 has 4 Te at 3.24 to 3.68 Å and 4 Tl at 3.46 to 3.80 Å. Te1 has 10 Tl at 3.36 to 3.73 Å. Te2 has 10 Tl at 3.27 to 4.05 Å. Te3 has 8 Tl at 3.14 to 3.71 Å. Te4 and Te6 have 8 Tl at 3.16 to 3.49 Å. Te5 has 8 Tl at 3.18 to 3.64 Å.", "DFT ends in this structure both from the starting structure and from a learned potential's guess.", "Formation energy: −0.342 eV per atom, from hcp Tl (space group P6_3/mmc) and trigonal Te (space group P3_121).", "Magnetism: no moments survive from a start with parallel spins.", "Band gap (r²SCAN+rVV10): 0.65 eV, indirect, from Γ to a point near k = (1, 0.07, 0). The least direct gap is 0.78 eV, at a point near k = (0, 0.04, 0). Here k is in the reciprocal axes of the conventional cell.", "Band gap in r²SCAN+rVV10, with spin–orbit coupling: 0.45 eV, against 0.65 eV without it. The edges weren't searched for, so the gap with it may be narrower. With it the least direct gap is 0.57 eV. That change is small, as is the mean one in the direct gaps, so these bands are taken not to be inverted by it.", "In r²SCAN+rVV10 the coupling raises the formation energy by 0.060 eV per atom, to −0.282."]}, "run_times": {"this_calculation": ["The learned potential PET-MAD, first guess at the structure, which DFT may not use (66 atoms): 12 s on 4 vCPUs (Intel Xeon).", "r²SCAN+rVV10 single point, 3 runs (66 atoms, 9 k-points): from 43 s to 2.7 min (both of those: spin-polarised) on 16 vCPUs, summing to 4.6 min.", "r²SCAN+rVV10 relaxation, 4 runs (66 atoms): from 32 s (16 k-points, 2 steps) to 2.2 min (9 k-points, 4 steps) on 16 vCPUs, summing to 6.3 min.", "r²SCAN+rVV10 single point with band energies, 5 runs (66 atoms, 12 k-points): from 52 s (bands at 12 k-points) to 3.6 min (bands at 30 k-points) on 16 vCPUs, summing to 9.8 min.", "r²SCAN+rVV10+SOC single point with band energies (66 atoms, 9 k-points, bands at 13 k-points): 3.0 min on 16 vCPUs (AMD EPYC).", "Together these used 6.3 vCPU-hours."]}}